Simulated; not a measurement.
{"formula": "MnPd4Zn3", "space_group": "Pmmm", "property": "magnetic ground state among collinear orders", "method": {"name": "r²SCAN", "program": "dft", "known_error": "On metals of V to Ni other than oxides and halides in our tests, it told rightly whether a magnet has a net moment or is an antiferromagnet in 82 of 96, made strong magnets' net moments 14% too large on average, and gave moments to 13 of 22 that have no magnetic order. Its competing phases and elements may have used any of our builds. Put on one zero, their energies agreed within 0.13 meV per atom in nine of ten, but about one magnetic run in fifty ended in another state."}, "notes": ["The moments are spins alone, and a site's is that within a sphere whose radius is about 0.4 of its atom's shortest bond.", "A label such as Pd1 counts that element's sites, in the structure's order.", "Moments that are too large can reverse the polarisation's sign, as they do in iron.", "In our tests r²SCAN made most magnetic metals' net moments too large, a few by over half. A weak moment can be several times too large, and even a large one may not be real."], "caution": "Some of these results are doubtful; see the notes after them.", "values": {"magnetic_order": "ferromagnetic", "kind_of_order_is_decided_in_this_method": true, "net_moment_μB_per_formula_unit": 4.71, "magnetisation_T": 0.48, "site_moments_μB": {"Mn": 4.16, "Pd1": 0.18, "Pd3": 0.11}, "spin_polarisation_at_fermi_level_percent": -20, "list_of_orders": [{"order": "spins opposed in none of the Mn–Mn pairs at 3.40 Å, none at 4.09 Å and all at 8.17 Å", "energy_meV_per_magnetic_atom": -9.6}, {"order": "parallel spins", "energy_meV_per_magnetic_atom": 0}, {"order": "spins opposed in none of the Mn–Mn pairs at 3.40 Å, all at 4.09 Å and none at 8.17 Å", "energy_meV_per_magnetic_atom": 2.7}, {"order": "spins opposed in none of the Mn–Mn pairs at 3.40 Å, all at 4.09 Å and all at 8.17 Å", "energy_meV_per_magnetic_atom": 19.9}, {"order": "spins opposed in all of the Mn–Mn pairs at 3.40 Å, none at 4.09 Å and all at 8.17 Å", "energy_meV_per_magnetic_atom": 26}]}, "structure": {"cell": {"a": 3.397, "b": 4.092, "c": 8.166}, "sites": [["Mn", "1a", 0, 0, 0], ["Pd", "1f", 0.5, 0.5, 0], ["Pd", "1h", 0.5, 0.5, 0.5], ["Pd", "2s", 0.5, 0, 0.2537], ["Zn", "1c", 0, 0, 0.5], ["Zn", "2r", 0, 0.5, 0.2498]], "relaxed_in": "r²SCAN", "starting_structure": "a calculated one from the Alexandria database"}, "ground_state": {"method": "r²SCAN", "program": "dft", "energy_above_hull_meV_per_atom": 15}, "notes_on_the_results": {"notes": ["By their coarse meshes of k-points, the list's energies can be several meV off.", "The polarisation is averaged over about 0.1 eV, and is negative since it favours the minority spin.", "This is the lowest state found from ten collinear starts. The list's distances and energies, per Mn, are from rougher runs with fewer k-points, on the structure relaxed from parallel spins. With the two compared states relaxed and with the full k-points, the best other state lies 4.5 meV per Mn higher. The list leaves out further states, from +30 up."]}}